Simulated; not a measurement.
{"formula": "Rb3CeAc2O6", "space_group": "C2/m", "property": "band gap", "method": {"name": "HSE06, without phonons or spin–orbit coupling", "program": "dft", "known_error": "We have no test on such magnets, and in our tests on 44 magnetic insulators of 3d metals HSE06 missed the measured gap by 0.7 eV on average."}, "notes": ["Spin–orbit coupling, which is left out, splits a partly filled f shell, and may change this gap markedly.", "The remaining notes are on the crystal's structure and ground state.", "r²SCAN+U can choose the wrong magnetic order, or give one to a crystal that really has none."], "caution": "The crystal's structure or ground state is in some doubt; see the notes after the results.", "values": {"band_gap_eV": 2.36, "gap_type": "direct", "valence_top_at": "Γ", "conduction_bottom_at": "Γ", "least_direct_gap_eV": 2.36, "band_gap_with_spin_orbit_eV": null, "sizes_of_the_largest_moments_within_atomic_spheres_μB": {"Ce": 0.94}}, "structure": {"cell": {"a": 6.599, "b": 11.431, "c": 6.922, "beta": 108.5}, "sites": [["Rb", "2a", 0, 0, 0], ["Rb", "4g", 0, 0.3367, 0], ["Ce", "2d", 0, 0.5, 0.5], ["Ac", "4h", 0, 0.1669, 0.5], ["O", "4i", 0.2393, 0, 0.6846], ["O", "8j", 0.2227, 0.339, 0.6851]], "relaxed_in": "r²SCAN+U (U = 1 eV on Ce)", "starting_structure": "a calculated one from the Alexandria database"}, "ground_state": {"method": "r²SCAN+U", "program": "dft", "energy_above_hull_meV_per_atom": 4, "band_gap_eV": 1.05, "band_gap_with_spin_orbit_eV": 1.02, "magnetic_order": "ferromagnetic", "kind_of_order_is_decided_in_this_method": false}, "notes_on_the_results": {"notes": ["Both edges belong to the majority spin.", "HSE06 with spin–orbit coupling isn't set up here for magnets. The change that the coupling makes in r²SCAN+U would leave a gap of 2.33 eV, but what it does to this partly filled shell there needn't hold in HSE06.", "The remaining notes are on the crystal's structure and ground state.", "The magnetic order is undecided, since the lowest states are too close to rank with confidence."]}, "run_times": {"this_property": ["HSE06 single point with band energies (12 atoms, 30 k-points, bands at 4 k-points, spin-polarised): 8.4 min on 16 vCPUs (Intel Xeon)."]}}